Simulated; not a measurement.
{"material": "Pm-3m ScAl₃(100) on P6₃/mmc PtSn(10-10)", "family": "joints between two conductors", "design": {"substrate": "PtSn", "film": "ScAl3", "fit": 1}, "method": "One abrupt interface between two stoichiometric slabs in vacuum, at 0 K, with the film strained to the substrate. Indices are on the axes of each space group's standard setting. Each crystal was relaxed beforehand in r²SCAN+rVV10 in VASP. The learned potential PET-MAD ranked its faces and endings, and with D3 chose the arrangement, and but for magnetic metals and some other magnets set the film's thinning and inner displacements and each slab's far face, which DFT holds as they are. r²SCAN+rVV10 in our DFT code (PAW, 480 eV, dipole correction) relaxed up to 6 Å on each side of the interface, and the same atoms of each slab alone, for up to three pairs of endings. The values are those of the pair with the highest work of separation less the cost of its two cuts, which is the potential's less what the bare slabs gain in DFT.", "check_against_measurements": {"summary": "The works were compared with published values for 30 pairs. The 6 pairs of solid elements, whose values rest on estimated surface energies, were 0.27 J/m² off (root mean square), but the 24 of a metal on a carbide, nitride or boride, mostly measured as liquid drops and then raised by 28% (the median by which the solid metals' calculated surface energies exceed their liquids' measured surface tensions), were 1.3 J/m² too high on average, and their differences hardly beat predicting none (1.15 against 1.26 J/m²). The work functions of 41 faces, nearly all of elements, were 0.31 eV off, and 0.11 eV too low on average. Works between other compounds, and the distance, are unchecked. About a fifth of the library was added after this comparison: most of its magnets, ordered alloys and semimetals, every crystal of over 24 atoms, and those with Pr, Nd or a noble gas.", "properties": {"work of separation": {"bar": "missed, with an error in a change of 1.18 J/m², against a bar of 0.45 and 1.44 for predicting no change", "least_change_taken_as_resolved": "1.45 J/m²"}, "contact potential": {"bar": "missed, with an error in a change of 0.41 eV, against a bar of 0.30 and 0.82 for predicting no change", "least_change_taken_as_resolved": "0.45 eV"}}}, "warnings": ["Nothing tests how far the two crystals would react in time, or whether this interface could be grown. Other faces, endings or oxygen contents can give very different values."], "caution": "Some of these results are doubtful; see the notes after them.", "substrate": {"formula": "PtSn", "space_group": "P6_3/mmc", "lattice_lengths_A": [4.128, 4.128, 5.466], "face": "(10-10)", "cells_in_the_ending": 1, "outer_planes_before_relaxing": "Sn, Pt₂ at 1.2 Å, Sn at 2.4 Å", "on_the_relaxed_bare_face": "each element's outermost atom lies at a depth of 0.0 Å for Sn and 1.1 Å for Pt", "bare_work_function_eV": 4.53}, "film": {"formula": "ScAl3", "space_group": "Pm-3m", "lattice_lengths_A": [4.079, 4.079, 4.079], "face": "(100)", "cells_in_the_ending": 1, "outer_planes_before_relaxing": "Al₂, ScAl at 2.0 Å", "on_the_relaxed_bare_face": "each element's outermost atom lies at a depth of 0.0 Å for Al and 2.1 Å for Sc", "note": "The lattice lengths are the unstrained crystal's, and the bare levels the strained film's.", "bare_work_function_eV": 4.43}, "fit": "4 cells of ScAl₃(100) on 3 of PtSn(10-10), with [010] along [1-210], in 67.7 Å² and 96 atoms; the film is strained by +1.2% and +0.5% in the plane and −0.3% along its normal", "values": {"work_of_separation_J_per_m2": 2.21, "shortest_distance_across_A": 2.44, "contact_potential_eV": -0.1}, "standard_errors": {}, "definitions": {"work_of_separation_J_per_m2": "The energy to part the interface into two relaxed slabs, with the film still strained.", "shortest_distance_across_A": "The shortest distance between an atom of the substrate and one of the film.", "contact_potential_eV": "The film's work function less the substrate's, on the bare faces that join."}, "search": ["the learned potential PET-MAD, with D3's dispersion, relaxed 32 placings of 2 pairs of endings, and has a work of separation of 2.39 J/m² for this one", "PtSn ends, before relaxing and in one cell of its face, in Sn, Pt₂ at 1.2 Å, Sn at 2.4 Å", "ScAl₃ ends, before relaxing and in one cell of its face, in Al₂, ScAl at 2.0 Å"], "other_endings": ["in the same DFT with ScAl₃ ending in ScAl, Al₂ at 2.0 Å, which ranks 0.15 J/m² behind: contact potential −0.80 eV and work of separation 2.02 J/m², with a bare work function of 3.73 eV for ScAl₃ and Al–Sn nearest across (its joined cell's furthest atom, of Pt, moved 0.97 Å)"], "bonding": "shortest distance across 2.44 Å (Al–Pt, the film's atom first); contacts within 1.17 times their covalent radii and 0.7 Å of both atoms' shortest: Al–Pt 22.2 per nm² at 2.44–2.90 Å, Al–Sn 3.0 per nm² at 2.58–3.01 Å", "structure": {"cell_A": [[4.128, 0.0, 0.0], [0.0, 16.399, 0.0], [0.0, 0.0, 38.4]], "symbols": "Sn Pt Pt Sn Sn Pt Pt Sn Sn Pt Pt Sn Sn Pt Pt Sn Sn Pt Pt Sn Sn Pt Pt Sn Sn Pt Pt Sn Sn Pt Pt Sn Sn Pt Pt Sn Sn Pt Pt Sn Sn Pt Pt Sn Sn Pt Pt Sn Sc Al Al Al Sc Al Al Al Sc Al Al Al Sc Al Al Al Sc Al Al Al Sc Al Al Al Sc Al Al Al Sc Al Al Al Sc Al Al Al Sc Al Al Al Sc Al Al Al Sc Al Al Al", "substrate_atoms": 48, "positions_from_the_learned_potential_A": [[4.13, 1.37, 6.76], [2.06, 16.38, 7.82], [2.06, 2.76, 7.82], [4.13, 4.1, 8.96], [2.07, 1.37, 10.15], [4.13, 16.4, 11.33], [4.13, 2.73, 11.34], [2.06, 4.1, 12.51], [0.0, 1.37, 13.7], [2.07, 0.01, 14.89], [2.07, 2.76, 14.86], [0.01, 4.1, 16.16], [2.12, 1.49, 17.21], [0.32, 16.25, 20.01], [0.08, 2.45, 18.6], [2.11, 4.04, 19.24], [4.13, 6.84, 6.76], [2.06, 5.45, 7.82], [2.06, 8.22, 7.82], [4.13, 9.57, 8.96], [2.07, 6.84, 10.15], [4.13, 5.47, 11.33], [4.13, 8.2, 11.34], [2.06, 9.57, 12.51], [0.0, 6.83, 13.7], [2.06, 5.47, 14.9], [2.06, 8.18, 14.94], [4.11, 9.57, 16.05], [2.13, 6.89, 17.37], [0.07, 5.56, 18.47], [0.71, 8.0, 19.74], [2.79, 9.72, 18.88], [4.13, 12.3, 6.76], [2.06, 10.92, 7.82], [2.06, 13.69, 7.82], [4.13, 15.03, 8.96], [2.07, 12.3, 10.15], [4.13, 10.93, 11.33], [4.13, 13.67, 11.34], [2.06, 15.03, 12.51], [0.0, 12.3, 13.7], [2.06, 10.94, 14.92], [2.07, 13.64, 14.79], [0.02, 14.98, 15.88], [2.25, 12.31, 17.32], [0.68, 11.58, 19.76], [0.22, 13.79, 18.24], [2.34, 15.42, 18.53], [2.62, 9.91, 31.61], [0.56, 7.86, 31.64], [2.62, 7.86, 29.62], [0.56, 9.92, 29.62], [2.62, 9.91, 27.55], [0.56, 7.86, 27.56], [2.63, 7.86, 25.54], [0.57, 9.92, 25.54], [2.64, 9.91, 23.58], [0.58, 7.87, 23.48], [2.69, 7.88, 21.33], [0.61, 9.82, 21.48], [2.62, 5.81, 31.61], [0.56, 3.76, 31.64], [2.62, 3.76, 29.62], [0.56, 5.82, 29.62], [2.62, 5.81, 27.55], [0.56, 3.76, 27.56], [2.63, 3.77, 25.54], [0.57, 5.82, 25.53], [2.64, 5.88, 23.52], [0.57, 3.8, 23.51], [2.64, 3.76, 21.76], [0.54, 5.9, 21.19], [2.62, 1.71, 31.61], [0.56, 16.06, 31.64], [2.62, 16.06, 29.62], [0.56, 1.72, 29.62], [2.62, 1.71, 27.55], [0.56, 16.06, 27.56], [2.6, 16.03, 25.51], [0.55, 1.71, 25.52], [2.59, 1.7, 23.57], [0.51, 16.04, 23.42], [2.43, 16.11, 21.44], [0.51, 1.93, 21.27], [2.62, 14.01, 31.61], [0.56, 11.96, 31.64], [2.62, 11.96, 29.62], [0.56, 14.02, 29.62], [2.62, 14.01, 27.55], [0.56, 11.96, 27.56], [2.62, 11.97, 25.52], [0.55, 14.0, 25.48], [2.6, 13.95, 23.44], [0.56, 11.94, 23.43], [2.69, 11.87, 21.26], [0.49, 13.89, 21.04]], "relaxed_positions_A": [[4.13, 1.37, 6.76], [2.06, 16.38, 7.82], [2.06, 2.76, 7.82], [4.13, 4.1, 8.96], [2.07, 1.37, 10.15], [4.13, 16.4, 11.33], [4.13, 2.73, 11.34], [2.06, 4.1, 12.51], [0.0, 1.37, 13.7], [2.08, 0.02, 14.89], [2.07, 2.76, 14.87], [0.01, 4.09, 16.18], [2.09, 1.51, 17.25], [0.28, 16.23, 19.96], [0.04, 2.45, 18.66], [2.07, 4.09, 19.24], [4.13, 6.84, 6.76], [2.06, 5.45, 7.82], [2.06, 8.22, 7.82], [4.13, 9.57, 8.96], [2.07, 6.84, 10.15], [4.13, 5.47, 11.33], [4.13, 8.2, 11.34], [2.06, 9.57, 12.51], [0.0, 6.83, 13.7], [2.06, 5.47, 14.91], [2.06, 8.18, 14.91], [4.11, 9.57, 16.06], [2.09, 6.94, 17.36], [0.02, 5.61, 18.44], [0.7, 8.01, 19.71], [2.79, 9.77, 18.94], [4.13, 12.3, 6.76], [2.06, 10.92, 7.82], [2.06, 13.69, 7.82], [4.13, 15.03, 8.96], [2.07, 12.3, 10.15], [4.13, 10.93, 11.33], [4.13, 13.67, 11.34], [2.06, 15.03, 12.51], [0.0, 12.3, 13.7], [2.05, 10.94, 14.91], [2.07, 13.64, 14.78], [0.02, 14.97, 15.87], [2.21, 12.29, 17.3], [0.69, 11.63, 19.79], [0.18, 13.77, 18.22], [2.31, 15.4, 18.53], [2.6, 9.91, 31.69], [0.53, 7.86, 31.72], [2.6, 7.86, 29.69], [0.53, 9.91, 29.69], [2.6, 9.91, 27.63], [0.53, 7.86, 27.64], [2.61, 7.86, 25.6], [0.54, 9.91, 25.6], [2.62, 9.91, 23.59], [0.55, 7.87, 23.53], [2.66, 7.88, 21.36], [0.59, 9.82, 21.49], [2.6, 5.81, 31.69], [0.53, 3.76, 31.72], [2.6, 3.76, 29.69], [0.53, 5.81, 29.69], [2.6, 5.81, 27.63], [0.53, 3.76, 27.64], [2.6, 3.77, 25.61], [0.54, 5.82, 25.58], [2.61, 5.86, 23.53], [0.53, 3.77, 23.54], [2.59, 3.72, 21.73], [0.53, 5.94, 21.2], [2.6, 1.71, 31.69], [0.53, 16.06, 31.72], [2.6, 16.06, 29.69], [0.53, 1.71, 29.69], [2.6, 1.71, 27.63], [0.53, 16.06, 27.64], [2.58, 16.02, 25.59], [0.52, 1.7, 25.6], [2.55, 1.68, 23.61], [0.49, 16.03, 23.45], [2.41, 16.12, 21.44], [0.46, 1.84, 21.32], [2.6, 14.01, 31.69], [0.53, 11.96, 31.72], [2.6, 11.96, 29.69], [0.53, 14.01, 29.69], [2.6, 14.01, 27.63], [0.53, 11.96, 27.64], [2.6, 11.97, 25.59], [0.52, 13.99, 25.55], [2.57, 13.97, 23.48], [0.53, 11.95, 23.47], [2.68, 11.89, 21.31], [0.47, 13.92, 21.1]], "largest_force_eV_per_A": 0.046}, "notes_on_the_results": {"warnings": ["The joined cell has rearranged, moving an atom of Pt in PtSn by 1.6 Å, and another search could end elsewhere."]}, "run_times": ["structure search with the learned potential PET-MAD and D3 (96 atoms): 186 s on 16 vCPUs (AMD EPYC).", "r²SCAN+rVV10 relaxation of a slab in our DFT code, 5 runs (48 to 96 atoms): 90 to 558 s each on 16 vCPUs (Intel Xeon).", "r²SCAN+rVV10 single point of a slab in our DFT code, 5 runs (48 to 96 atoms): 24 to 610 s each on 16 vCPUs (AMD EPYC, Intel Xeon)."]}